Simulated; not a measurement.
{"formula": "YCu4Al", "space_group": "Cmmm", "property": "phonon-limited electrical resistivity", "method": {"name": "Harmonic phonons and their coupling to the electrons by linear response in r²SCAN, without spin–orbit coupling, and then the Boltzmann equation, whose result our own script scales to the converged plasma energy", "program": "dft", "known_error": "In our tests it gave 0.35 to 1.6 times the measured resistivities of 37 compounds, and typically 0.85 times."}, "notes": ["The mesh of phonons stands for a supercell 12 Å wide. The electrons' smearing of 0.4 eV, with which the phonons were calculated, can hide a weak charge-density wave. For the sums over the Fermi surface, the phonons and their coupling were interpolated onto a much denser mesh.", "The resistivity that is given without an axis is the inverse of the conductivity's mean over directions, the mean free path is a mean too, and the plasma energy a root mean square.", "In our tests on 20 superconductors, λ in r²SCAN was typically 1.5 times the value inferred from experiment."], "caution": "Some of these results are doubtful; see the notes after them.", "structure": {"cell": {"a": 5.076, "b": 8.654, "c": 4.117}, "sites": [["Y", "2a", 0, 0, 0], ["Cu", "4f", 0.25, 0.25, 0.5], ["Cu", "4i", 0, 0.3326, 0], ["Al", "2c", 0.5, 0, 0.5]], "relaxed_in": "r²SCAN", "starting_structure": "a calculated one, made by putting other elements into a structure from the Materials Project or the Crystallography Open Database and relaxing it with the learned potential PET-OMat"}, "values": {"resistivity_300K_microohm_cm": 11, "resistivity_by_axis_300K_microohm_cm": {"a": 14, "b": 9.7, "c": 9.4}, "resistivity_rise_300K_percent_per_K": 0.36, "resistivity_77K_microohm_cm": 1.7, "resistivity_of_8nm_wire_along_best_of_three_axes_300K_microohm_cm": 18, "current_weighted_mean_free_path_300K_nm": 9.5, "drude_lifetime_300K_fs": 13, "electronic_thermal_conductivity_by_wiedemann_franz_300K_W_per_m_K": 69, "plasma_energy_eV": 6.1, "plasma_energy_by_axis_eV": {"a": 5.3, "b": 6.3, "c": 6.5}, "root_mean_square_fermi_speed_1e6_m_per_s": 0.68, "states_of_both_spins_at_fermi_level_per_eV_per_atom": 0.46, "electron_phonon_coupling_lambda": 0.33, "transport_electron_phonon_coupling": 0.34, "phonon_energy_below_which_half_of_the_transport_coupling_lies_meV": 15, "phonon_energy_below_which_half_of_the_resistivity_at_77K_lies_meV": 13}, "ground_state": {"method": "r²SCAN", "program": "dft", "energy_above_hull_meV_per_atom": 0, "magnetic_order": "none"}, "notes_on_the_results": {"notes": ["In μΩ cm, the resistivity is 1207 times the transport coupling, λ_tr, over the square of the plasma energy in eV, times 0.95 for how fully 300 K excites the phonons, and times 0.99 for the rest: the current favours the states that scatter least, and the bands change within kT of the Fermi level. The rise with temperature and the value at 77 K are by Ziman's formula, which at 77 K lay 10 to 80% above the full Boltzmann equation in our tests.", "The wire is a square one along c, the best of three directions at right angles, whose walls scatter every electron diffusely. Wires in other directions may differ: in our two tests on cubic metals, they gave up to 7% more in NiAl, and about twice as much in ReO₃.", "The mean free path isn't scaled to the converged plasma energy, and its convergence with the mesh for the Fermi surface wasn't checked. With an eighth of the points on the mesh for the Fermi surface, the resistivity comes out within 1%, and the wire's differs by 1%. The full mesh's density of states is within 3% of the converged one. The phonons' own mesh wasn't refined. The phonons were calculated directly at none of the wavevectors that would double the primitive cell, so an instability there could be missed.", "The remaining notes are on the crystal's structure and ground state.", "Learned potentials relaxed some other structures of this formula and put them higher, and DFT didn't calculate them, so one may still be lower."]}, "run_times": {"this_property": ["r²SCAN single point, 2 runs (6 atoms): 6 s (96 k-points) and 24 s (1,000 k-points) on 4 vCPUs (Intel Xeon).", "r²SCAN relaxation (6 atoms, 420 k-points, 2 steps): 16 s on 4 vCPUs (Intel Xeon).", "r²SCAN DFPT electron–phonon coupling with its ground state, Boltzmann resistivity and Eliashberg equations (6 atoms, 9×9×9 k-mesh, 3×3×3 q-mesh, 20×20×20 fine k- and q-mesh): 13 min on 60 vCPUs (Intel Xeon).", "Together these used 13 vCPU-hours."]}}